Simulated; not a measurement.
{"formula": "LiNbO3", "space_group": "C2/c", "property": "refractive index and optical absorption", "method": {"name": "r²SCAN by independent particles, moved to HSE06's gap, without excitons, local fields, phonons or spin–orbit coupling", "program": "dft", "known_error": "In our tests on 54 crystals with direct gaps over 1.2 eV, it missed the refractive index measured below the gap by 3% on average, while Abbe numbers were about a quarter too high, and absorption near the edge was often only half the measured."}, "notes": ["The onsets share the error of HSE06's gap. In our tests on 35 oxides of early transition metals to which it gave over 4 eV, HSE06's gap was always wider than the measured one, mostly an edge of absorption, by 1.0 eV on average.", "Coordinates of k are in the reciprocal axes of the conventional cell.", "The remaining notes are on the crystal's structure and ground state.", "In a wide-gap oxide of Ti, V, Nb, Ta, Mo or W, the gap in r²SCAN is typically 0 to 15% below the measured edge of absorption, by our tests."], "structure": {"cell": {"a": 5.592, "b": 8.769, "c": 9.816, "beta": 93.44}, "sites": [["Li", "4e", 0, 0.1309, 0.25], ["Li", "4e", 0, 0.7483, 0.25], ["Nb", "8f", 0.2508, 0.4268, 0.0136], ["O", "8f", 0.0616, 0.0455, 0.6172], ["O", "8f", 0.079, 0.4212, 0.6007], ["O", "8f", 0.194, 0.2493, 0.1245]], "relaxed_in": "r²SCAN", "starting_structure": "a calculated one from the Materials Project"}, "values": {"refractive_index_at_long_wavelengths": 2.01, "electronic_permittivity": 4.04, "refractive_index_at_589_nm": 2.06, "refractive_index_at_589_nm_by_polarisation": {"at 14° from c": 1.94, "along b": 2.11, "at 11° from a": 2.11}, "birefringence_at_long_wavelengths": 0.154, "birefringence_at_589_nm": 0.169, "abbe_number": 30, "onset_of_direct_absorption_at_1_per_μm_eV": 5.25, "onset_above_band_gap_eV": 0.08, "onset_of_direct_absorption_at_10_per_μm_eV": 5.52, "direct_absorption_at_589_nm_per_μm": 0, "efficiency_of_an_ideal_solar_cell_0.5_μm_thick_by_direct_absorption_percent": 0.0}, "measured": ["Measured on LiNbO3 (R3c): electronic permittivity 4.5 (single crystal, at 1060 nm, square of refractive index at 1.06 um).", "Measured on LiNbO3 (R3c): refractive index 2.286 (single crystal, n0).", "Measured on LiNbO3 (ferroelectric, trigonal, R3c): refractive index 2.286 (single crystal, at 633 nm, in the basal plane).", "Measured on LiNbO3 (R3c): refractive index 2.21 (at 1550 nm).", "Measured on LiNbO3 (R3c): refractive index 2.2 (at 1500 nm, in the basal plane).", "Measured on LiNbO3 (R3c): refractive index 2.2 (average index).", "Measured on LiNbO3 (R3c): size of the birefringence 0.0898 (single crystal, at 650 nm).", "Measured on LiNbO3 (R3c): size of the birefringence 0.09 (single crystal, at 589 nm).", "Measured on LiNbO3 (R3c): size of the birefringence 0.0919 (single crystal, at 600 nm)."], "ground_state": {"method": "r²SCAN", "program": "dft", "energy_above_hull_meV_per_atom": 54, "magnetic_order": "none"}, "notes_on_the_results": {"notes": ["Every transition is moved up by 1.10 eV, which makes the least direct gap 5.23 eV, as in HSE06. The band gap in HSE06 is 5.17 eV, and without phonons nothing is absorbed between the two.", "The transition across r²SCAN's least direct gap, at a point near k = (0.5, 0, −0.12), is weak: its Kane energy 2|p|²/m is 0.20 eV, as a mean over polarisations. The first transition at that point whose mean Kane energy is 1 eV or more lies 0.75 eV higher.", "Some polarisation reaches 1 per μm at 5.23 eV, and at 5.34 eV all of them do, a spread of 0.11 eV. The first polarisation lies at 16° from c and the last at 22° from a, 87° apart.", "Up to 12 eV, the mean ε₂, smoothed by 0.1 eV, has peaks of 6.6 at 6.3 eV and 6.2 at 10.5 eV.", "The remaining notes are on the crystal's structure and ground state.", "The crystal lies 54 meV per atom above another structure of this formula, a measured one (COD 2101175) in space group R3c."]}, "run_times": {"this_property": ["HSE06 single point with band energies (20 atoms, 30 k-points, bands at 8 k-points): 18 s on 16 vCPUs (AMD EPYC).", "r²SCAN single point with independent-particle optics (20 atoms, 75 k-points, 143 bands, k·p interpolation between the k-points): 91 s on 4 vCPUs (AMD EPYC).", "r²SCAN single point with independent-particle optics (20 atoms, 75 k-points, 1 k-point for the optics, 53 empty bands): 21 s on 4 vCPUs (AMD EPYC).", "Together these used 12 vCPU-minutes."]}}